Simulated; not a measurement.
{"formula": "Ni6GaAl5", "space_group": "Cmmm", "property": "optical response and colour of a metal", "method": {"name": "r²SCAN", "program": "dft", "known_error": "In our tests on 21 metals, its reflectance near 633 nm missed the measured one by 4 percentage points in the median, but by 19 to 28 in copper, TiN and AuAl₂, and in an earlier test by 38 in VN."}, "notes": ["The spectrum is that of independent particles, without local fields or spin–orbit coupling. The free electrons' damping isn't calculated, but taken as 0.1 eV. The transitions between bands are smeared by 0.1 eV, and their lifetimes, which would smooth peaks and dips, are left out.", "A reflectance is a flat surface's at normal incidence, and the colour is that of its mirror reflection in daylight. They and ε are means over polarisations. The film is free-standing and has that mean ε, and the sunlight is AM1.5G. The sphere is far smaller than the wavelength, and a value for a range is a mean over photon energy. The dip is the lowest clear local minimum from 390 to 750 nm, and its place is only rough.", "The lowest plasmon is taken as the first energy at which ε₁ rises through zero with an ε₂ under 2, or under 5 if that zero is sharp. The strongest peak of energy loss can lie far higher. Over 8 eV ε₁ often grazes zero, so the plasmon can be many eV wide, and another zero could have counted. Its energy hasn't been tested against measurement."], "values": {"unscreened_plasma_energy_of_free_electrons_eV": 6.94, "least_unscreened_plasma_energy_over_polarisations_eV": 6.85, "polarisation_of_plasmon_and_onset": "none, as they are those of the mean ε", "lowest_plasmon_eV": 18.06, "interband_onset_eV": null, "reflectance_percent": {"450 nm": 48, "550 nm": 35, "633 nm": 31, "650 nm": 32}, "permittivity_at_633_nm": {"ε1": 1.3, "ε2": 6.2}, "dip_in_reflectance": {"wavelength_nm": 620, "reflectance_percent": 30}, "interband_ε2": {"0.5 eV": 6.8, "0.75 eV": 2.2, "1 eV": 1.6, "1.25 eV": 3.4, "1.5 eV": 3.9, "2 eV": 6.0, "3 eV": 12, "5 eV": 8.3}, "colour_CIELAB": {"L*": 66, "a*": 0, "b*": -15, "C*": 15}, "sunlight_absorbed_by_an_opaque_piece_percent": 38, "daylight_through_a_10_nm_film_percent": 43, "width_of_hyperbolic_range_eV": 0.0, "absorption_of_a_small_sphere_in_water_um2_per_um3": {"400 to 700 nm": 19, "700 to 1350 nm": 10}, "mean_interband_ε2_from_800_to_2500_nm": 3.0}, "structure": {"cell": {"a": 4.053, "b": 12.16, "c": 5.727}, "sites": [["Ni", "4k", 0, 0, 0.2508], ["Ni", "8n", 0, 0.3332, 0.2503], ["Ga", "2b", 0.5, 0, 0], ["Al", "2c", 0.5, 0, 0.5], ["Al", "4i", 0, 0.1674, 0], ["Al", "4j", 0, 0.167, 0.5]], "relaxed_in": "r²SCAN", "starting_structure": "a calculated one from the Alexandria database"}, "ground_state": {"method": "r²SCAN", "program": "dft", "energy_above_hull_meV_per_atom": 5, "magnetic_order": "none"}, "notes_on_the_results": {"notes": ["The free electrons' plasma energy is 6.94 eV (7.1 along a, 6.9 along b and 6.9 along c). The mean ε₁ first rises through zero at 1.89 eV, but with an ε₂ of 5.7 that is too damped to count as a plasmon. The lowest zero that is sharp, or has little loss, is the plasmon at 18.06 eV.", "Up to 8 eV, the mean ε₂ of the transitions between bands has local peaks of 15 at 2.7 eV, 19 at 4.5 eV and 11 at 5.9 eV. It is already over 1 at 0.3 eV, the lowest energy that is looked at, so no onset is given. A clear window, in which it stays under 1 just above the plasmon, is looked for only where the plasmon lies under 5 eV.", "Between 0.5 and 5 eV, a small sphere of it in water absorbs with its most prominent peak at 1.74 eV, where its cross-section for each volume is 37 μm² per μm³ and ε is −3.5 + 5.0i. By 5 eV that cross-section has risen further, to 56. The sphere's plasmon needs ε₁ near −3.5 and a small ε₂.", "From 5.98 eV to 6.07 eV, ε₁ is negative for one polarisation and positive for another. But to count as hyperbolic it has to be larger in size than ε₂ in both, and no such range is 0.05 eV wide. Within that stretch it comes nearest at 6.01 eV, where ε is −0.36 + 11i along a, −0.14 + 11i along b and 0.28 + 11i along c."]}, "run_times": {"this_property": ["r²SCAN single point with independent-particle optics (12 atoms, 432 k-points, 216-point k-mesh for the optics, 147 bands, k·p interpolation between the k-points): 2.7 min on 4 vCPUs (AMD EPYC)."]}}